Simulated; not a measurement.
{"film": "amorphous In–Sn–Zn oxide (In:Sn:Zn = 1:1:1)", "defect": "a proton", "series": "Protons in whole cells of amorphous oxides, from film to film", "method": "Plane-wave PAW DFT in our DFT code, at the one k-point (¼, ¼, ¼) and at the film's own fixed lattice. r²SCAN found the structures, with the middle of a smooth cutoff at 330 eV in the searches and then at 540 eV. HSE06, DD-PBE0 and HISS are single points at those structures, at 510 eV. DD-PBE0 has 1/ε∞ = 0.256 of exact exchange, by the film's calculated ε∞, and HISS is a double range-separated hybrid. An even number of electrons was relaxed without spin, and then tested for a lower magnetic state in r²SCAN, but not in the hybrids. \"HSE06, relaxed\" has each structure converged again in HSE06. The search alone was at the k-point (½, ½, ½). A site is named by the metals about its O in the perfect film. The proton was relaxed from three starts on every O, and from more on the lower ones, with no anneal of the film. The hydride was relaxed in holes throughout the cell, and again about the lowest. A minimum or a hop wasn't kept if its atoms that move over 0.5 Å are 20 or more, and form a chain across the cell, and so join their own images. A glass can relax for good when it's disturbed. So at low or limiting minima the defect was undone and the film relaxed, and any gain of over 0.05 eV was added back there, and at each minimum that is nearer to that film than to the first. That test can miss a gain, so a low site may still owe some of its depth to one. It can also find a gain that a form hadn't taken, which puts that form too high. H⁻ was also searched at a few single sites of the same cell, at (¼, ¼, ¼) and with its hops. The lowest of those forms count too where, after tests for a chain and for a gain, they lie clearly under the others in r²SCAN or in a hybrid's single point. At −1, H was also searched throughout the cell as a hydroxyl beside two electrons that metals trap, mostly by drawing two metals together as the O between them made way, or by making room for a lone pair on any Sn, Sb or Ge. That search was at (¼, ¼, ¼), and passed over any form whose undoing left the glass itself lower. Each such form has its own correction for images. It had no hops, so how fast it arises is unknown. The table's energies are r²SCAN single points at 540 eV on the search's structures. An O's lowest minimum may also be one that the search for hops came upon, and the low sites were searched hardest. The cell's lowest were relaxed again at 540 eV. A formation energy has the Fermi level at the same method's conduction edge, with the atoms at rest, counts O from ½O₂ and H from ½H₂, and has Kumagai and Oba's correction for a charge's images, as the mean over the cell's converged structures at that charge. The level is the Fermi level at which the lowest forms that were found at the two charges tie, wherever they lie in the cell. It's counted from that edge, so one in the gap is negative. Lengths, charges and harmonic wavenumbers are r²SCAN's. A metal counts as bonded to O and to H within 2.65 and 2.45 Å for In, 2.6 and 2.35 Å for Sn and 2.5 and 2.25 Å for Zn. A bond to O is broken or made if it passes that by 0.15 Å on both sides.", "film's_making": "The film is modelled by 6 cubic and periodic cells of 150 atoms, with no surface and no hydrogen of their own. They're fully oxidised (In at +3, Sn at +4, Zn at +2), so no cation dopes them, and they have no carriers. A learned potential cooled each from a melt, at 30 K/ps from 1,900 to 700 K, at no pressure. Its cations began mixed at random, and cells so small can't show whether they would separate. 1 more of this film's cells was dropped for beginning to crystallise. r²SCAN relaxed the cells to zero pressure, though a cube keeps a shear stress, mostly of 1 to 2 GPa, and aged them: it put a vacancy (neutral, and +2) or a proton at each O, or a hydride beside each metal atom, relaxed, undid that and relaxed again, and kept forms that were over 0.04 eV lower with no O–O or metal–metal bond. A wider search can still find lower ones. A sputtered or ALD film isn't made so, and its structure may differ.", "known_errors": "The following tests are of the same methods in amorphous In–Ga–Zn oxides, and not in this film. In six cells of different compositions, r²SCAN's search for the proton went on with more starts at every O and about 70% more hops, which lowered the lowest site in one, by 0.06 eV. An anneal by a learned potential, of 32 ps at up to 900 K, then led to a deeper site in two, by 0.12 and 0.18 eV (9 and 15% of the long-range barrier), or in all six, by up to 0.5, if changes that span the cell count. None of those cells was of lowered density. Some of a site's depth in a hybrid may be a gain of the film's that r²SCAN lacks. The remaining tests were of defects at single sites in such films. Forms in five compositions were relaxed again in cells eight times as large, in r²SCAN at the lower cutoff and with no new search. Some bare vacancies then gave their electrons to the band, and fell by 0.4 to 1.5 eV (30% of r²SCAN's gap or more), so the small cell can hold forms that a film wouldn't. They were all three neutral ones whose filled level lay within 0.3 eV of the conduction edge, three of 13 from there to 0.7, and seven of nine at +1 within 0.6, but none of 13 deeper forms. With electrons kept at the defect, 39 levels moved by 0.05 eV (root mean square; 4% of that gap), and 81 formation energies by 0.06, but 20 others, in which more than five atoms move over 0.5 Å, by 0.18 (15%). At the same structures, 16 r²SCAN levels differed in VASP by 0.04 eV, and 40 formation energies by 0.07 (root mean squares; 3 and 5% of the gap). From each method's conduction edge, 29 levels lay on average 0.57 eV higher in r²SCAN than in the RPA with G₀W₀'s edge, and 0.40 higher in HSE06 (19 and 14% of G₀W₀'s gap). DD-PBE0's and HISS's differed from the RPA's by 2 and 5% of it (root mean squares), though their gaps are 17% wider. Those tests were made before the hydroxyl was searched at −1. With about twice the starts its energy stayed within 0.05 eV at 17 of 24 sites, fell at six, by up to 0.3 eV (about 25% of r²SCAN's gap), and rose at one, by 0.4. A site then also starts from the whole cell's other minima, which lowered about one in eight, by a median of 0.3 eV and up to 1.2. Others may be missed by as much. In cells eight times as large, 20 forms with two electrons trapped beside one H were relaxed again too. Five of the nine whose filled level lay over r²SCAN's conduction edge or within 0.3 eV of it gave them to the band, but none of 11 deeper ones. With their electrons kept, their levels moved by 0.05 eV (root mean square; 3% of r²SCAN's gap). With the hydroxyl, 13 r²SCAN levels differed in VASP by 0.02 eV (2% of the gap), and 11 lay on average 0.57 eV over the RPA's, HSE06's 0.36 over, DD-PBE0's 0.04 under and HISS's 0.06 over (19, 12, 1 and 2% of G₀W₀'s gap). The correction for images puts its whole charge at the H, which by a model of two point charges lowers its level by about 0.02 eV.", "lab_check": "Nothing that this method gives for defects in this film has been checked against measurements. Against six measured amorphous oxides with Sn or Mg, HSE06's gaps were on average 31% too narrow, and HISS's and DD-PBE0's 12 and 15% off (root mean squares). What follows is of the same method in oxides of In, Ga and Zn alone. We found no measured thermodynamic level or formation energy of this defect in an amorphous film, so those and their trends with composition are unchecked. r²SCAN and HSE06 make H a shallow donor in crystalline ZnO, In₂O₃ and β-Ga₂O₃, as H or muonium is observed to be, while DD-PBE0 and HISS put its (+1/−1) level 0.3 eV under β-Ga₂O₃'s conduction edge. In dense amorphous InGaZnO₄ each method makes the lowest H⁺ stabler than the lowest H⁻ up to the conduction edge, in all eight cells, and in HSE06 no neutral atom was stable at any of 58 sites, as measured carriers and muons imply. A hydroxyl beside two trapped electrons, which was searched after that check, is stabler than the cell's lowest H⁺ at the edge in one of them in DD-PBE0 and HISS, and in none in r²SCAN or HSE06. With no bar set, H⁻'s filled level there (at the 50 or so sites where it stood out from the valence band) was on average 27% shallower in HSE06 than a measured state that grows with H but may be OH's, and 3 to 6% deeper in HISS and DD-PBE0. Five of hydrogen's harmonic wavenumbers in crystalline ZnO and In₂O₃ were 5.3% from measured ones in r²SCAN (root mean square, with the stretches' anharmonicity taken out), which just misses our bar of 5%. HSE06's gap of amorphous InGaZnO₄ is 21% under measured ones, and DD-PBE0's and HISS's are 8 to 9% over.", "cell": {"name": "cell 3", "atoms": "In20 Sn20 Zn20 O90", "side_Å": 12.36, "film's_density_g/cm³": 6.49, "defects_per_cm³": "5e+20"}, "table_in_r²SCAN": {"columns": "the O and its metals; and at its lowest minimum, H's distances to that O and to the next in Å, the furthest move of an atom of the film in Å, and the energy. Energies are in eV, over the table's lowest.", "rows": ["60 In2Zn 1.002 1.58 0.5 0.00", "61 Sn3 0.993 1.65 0.2 0.63", "62 InSnZn2 0.979 1.85 1.4 0.30", "63 In3 0.972 2.31 0.2 0.06", "64 In2Sn2 0.988 1.81 0.5 1.18", "65 In2SnZn 0.993 1.79 0.5 0.52", "66 InSn2 0.975 2.19 0.5 0.80", "67 InSn2 1.008 1.72 0.4 0.78", "68 In3Zn 0.967 2.19 0.9 1.22", "70 Sn2Zn 1.049 1.36 0.3 0.38", "71 InSnZn 1.028 1.47 1.1 0.07", "72 In3 0.982 1.99 1.0 0.67", "73 InSnZn 0.992 1.73 1.1 0.30", "74 Sn2Zn2 0.996 1.76 0.9 0.81", "75 InSn2 1.006 1.54 0.3 0.21", "76 Sn3 0.976 2.00 0.2 1.07", "77 InSnZn 0.966 2.51 0.5 0.65", "78 InSn2 0.979 2.11 0.2 0.74", "79 In2SnZn 1.015 1.62 0.6 0.90", "80 In2Zn2 0.975 2.05 1.4 0.03", "81 InSnZn 1.031 1.57 0.6 0.99", "82 InSn2 0.974 2.13 0.3 1.06", "83 In2Sn 0.974 1.93 1.0 0.27", "84 Sn2Zn2 0.985 1.91 0.9 0.64", "85 In2Sn2 0.975 2.09 0.3 1.09", "86 InSn2 0.992 1.90 0.6 1.33", "87 In2Sn2 0.978 2.14 0.6 1.79", "88 InSn2 1.008 1.67 0.3 0.55", "89 InSn2 0.966 2.68 0.3 0.78", "90 InZn3 1.016 1.57 1.0 0.20", "92 InSn2 0.995 1.67 0.5 0.69", "93 InSn2Zn 1.075 1.43 0.7 0.70", "94 InSnZn2 0.991 1.70 1.5 0.13", "95 InSnZn 1.012 1.64 0.3 0.55", "96 In3SnZn 0.971 2.36 0.9 0.86", "97 InSnZn2 0.979 1.87 1.0 0.66", "98 InSnZn 1.008 1.67 0.9 0.39", "99 Sn3 1.018 1.67 0.7 0.81", "100 In2Zn2 0.995 1.68 0.7 0.30", "101 InSnZn 1.017 1.48 1.0 0.78", "102 In2Zn2 1.002 1.57 1.1 0.18", "103 InSnZn 0.987 1.81 0.3 0.62", "104 Sn2Zn 1.039 1.42 1.1 0.08", "105 InSn2 1.047 1.51 0.5 0.59", "106 InSnZn2 0.981 1.75 0.4 1.02", "107 InSn2Zn 0.974 2.12 0.6 1.04", "108 Sn2Zn 1.007 1.69 0.3 0.63", "109 InSnZn2 0.994 1.81 1.7 0.74", "110 In2Sn2 0.976 2.20 0.7 1.19", "111 In3Sn 0.996 1.82 0.6 1.00", "112 In2Zn2 1.026 1.56 0.7 0.29", "114 In2SnZn 0.997 1.76 0.6 0.98", "115 In2Zn2 1.004 1.63 0.5 0.60", "116 Sn2Zn2 1.020 1.49 0.5 0.43", "117 In2Sn2 0.990 1.84 0.4 1.24", "118 In2Zn2 0.971 2.57 1.0 0.58", "119 InSn2 0.977 2.07 0.2 0.91", "120 InSnZn2 0.982 1.89 0.8 0.76", "121 In2SnZn 0.985 1.74 0.9 0.47", "122 InSnZn2 0.993 1.77 0.7 0.60", "123 InSnZn 1.000 1.73 0.3 0.55", "124 In2Sn 0.972 2.16 0.2 0.71", "125 InSn2 0.971 2.39 0.4 0.87", "127 Sn2Zn 0.971 2.73 0.2 0.48", "128 In3Zn 0.968 2.32 2.1 0.52", "129 In2SnZn 0.997 1.61 0.4 0.72", "130 In2Zn2 0.983 2.00 0.8 1.21", "131 InSnZn 0.974 2.08 0.4 0.72", "132 InSn2 0.997 1.88 0.3 1.09", "133 InSn2Zn 0.972 2.51 0.8 1.38", "134 InZn3 0.991 1.63 0.9 0.05", "135 In2SnZn 0.981 2.00 0.6 1.35", "136 Sn2Zn 0.982 1.93 1.0 0.59", "137 InZn3 0.987 1.75 0.4 0.49", "138 Sn3 1.009 1.68 0.3 0.53", "139 SnZn2 0.999 1.75 1.9 0.16", "140 InSnZn 1.060 1.46 1.0 0.54", "141 In2SnZn 1.002 1.75 0.8 0.81", "142 InSnZn2 0.976 2.23 1.3 0.05", "143 InSnZn2 0.967 2.46 1.0 0.14", "144 InSn3 1.024 1.49 0.4 0.76", "145 Sn2Zn 0.977 2.05 0.2 0.89", "146 InSnZn2 1.069 1.41 1.1 0.30", "147 In3Zn 1.041 1.52 0.7 0.49", "148 In2Sn 0.967 2.25 0.3 0.82", "149 InSnZn 0.972 2.21 0.3 0.22"], "mean_eV": 0.66, "standard_deviation_eV": 0.37, "mean_by_metals_eV": {"InZn3": "0.25 at 3 sites", "In2Zn2": "0.46 at 7 sites", "InSnZn2": "0.47 at 10 sites", "Sn2Zn": "0.51 at 6 sites", "InSnZn": "0.53 at 12 sites", "In2Sn": "0.60 at 3 sites", "Sn2Zn2": "0.63 at 3 sites", "In3Zn": "0.74 at 3 sites", "Sn3": "0.76 at 4 sites", "InSn2": "0.80 at 13 sites", "In2SnZn": "0.82 at 7 sites", "InSn2Zn": "1.04 at 3 sites", "In2Sn2": "1.30 at 5 sites"}}, "O_on_which_no_minimum_was_kept": {"Sn2Zn": 2, "InSnZn": 1, "InSn2": 1}, "cell's_gap_eV": {"r²SCAN": 1.15, "HSE06": 2.19, "DD-PBE0": 2.94, "HISS": 3.1, "HSE06, relaxed": 2.28}, "lowest_at_charge_+1": [{"site": "O 60 (In2Zn)", "its_metals_in_the_perfect_film_(and_how_many_O_each_has)": "Zn at 1.87 Å (5 O), In at 2.01 Å (6 O), In at 2.22 Å (6 O)", "hydrogen_is": "a hydroxyl", "hydrogen": [{"nearest_O_Å": 1.002, "next_O_Å": 1.58, "between_those_O_Å": 2.55, "nearest_O's_metals": "Zn at 1.92 Å (4 O), In at 2.07 Å (6 O), In at 2.58 Å (6 O)", "Bader_charge_e": 0.63}], "H's_wavenumbers_cm⁻¹": [2975, 1021, 978], "film's_change": {"furthest_move": "Zn by 0.47 Å", "bonds_made": "1 Zn–O"}, "atoms_within_3.5_Å_xyz": "H 0.00 0.00 0.00; O 0.14 0.58 -0.81; O -0.23 -1.27 0.91; Zn -0.76 -0.63 -1.99; Zn 1.63 -1.15 1.24; Zn -1.69 -0.42 1.99; In -0.27 2.61 -0.81; O 2.60 0.44 0.86; In 2.66 0.91 -1.27; O 2.07 -0.83 -2.20; O -2.73 -0.51 -1.54; O 0.03 2.98 1.33; O -1.20 -2.53 -1.75; O 1.98 2.75 -0.74", "formation_energy_eV": {"r²SCAN": -1.34, "HSE06": -1.28, "DD-PBE0": -0.95, "HISS": -0.97, "HSE06, relaxed": -1.23}}, {"site": "O 80 (In2Zn2)", "its_metals_in_the_perfect_film_(and_how_many_O_each_has)": "Zn at 1.94 Å (4 O), Zn at 2.03 Å (4 O), In at 2.20 Å (6 O), In at 2.26 Å (6 O)", "hydrogen_is": "a hydroxyl", "hydrogen": [{"nearest_O_Å": 0.975, "next_O_Å": 2.06, "between_those_O_Å": 2.98, "nearest_O's_metals": "Zn at 2.13 Å (5 O), In at 2.18 Å (5 O), In at 2.29 Å (6 O)", "Bader_charge_e": 0.6}], "H's_wavenumbers_cm⁻¹": [3562, 963, 740], "film's_change": {"furthest_move": "Zn by 1.39 Å", "move_over_0.5_Å": "2 Zn and 2 O", "bonds_broken": "1 In–O, 2 Sn–O and 2 Zn–O", "bonds_made": "2 In–O and 3 Zn–O"}, "atoms_within_3.5_Å_xyz": "H 0.00 0.00 0.00; O 0.11 0.11 0.96; O 0.21 -0.87 -1.85; O -1.55 1.40 -1.54; Zn -1.25 -1.22 1.92; In 1.69 -1.47 1.47; O -2.35 -1.31 0.24; In 1.04 1.99 1.55; In -1.94 -0.67 -1.83; O 0.20 -2.75 0.50; O 1.86 1.66 -1.38; Zn 0.03 2.45 -1.50; O 2.57 -1.36 -0.65; Sn 2.04 -0.07 -2.41; O -0.10 3.17 0.28; In 0.97 -2.79 -1.38; O 2.65 0.47 1.96", "formation_energy_eV": {"r²SCAN": -1.31, "HSE06": -1.24, "DD-PBE0": -0.92, "HISS": -0.93, "HSE06, relaxed": -1.21}}, {"site": "O 134 (InZn3)", "its_metals_in_the_perfect_film_(and_how_many_O_each_has)": "Zn at 1.94 Å (4 O), Zn at 2.08 Å (5 O), In at 2.08 Å (5 O), Zn at 2.12 Å (5 O)", "hydrogen_is": "a hydroxyl", "hydrogen": [{"nearest_O_Å": 0.991, "next_O_Å": 1.63, "between_those_O_Å": 2.58, "nearest_O's_metals": "Zn at 1.92 Å (4 O), In at 2.05 Å (5 O)", "Bader_charge_e": 0.62}], "H's_wavenumbers_cm⁻¹": [3187, 1149, 904], "film's_change": {"furthest_move": "Zn by 0.87 Å", "move_over_0.5_Å": "1 Zn and 1 O", "bonds_broken": "2 Zn–O", "bonds_made": "1 Zn–O"}, "atoms_within_3.5_Å_xyz": "H 0.00 0.00 0.00; O 0.66 0.47 0.57; O -0.96 -0.35 -1.27; Zn 1.20 -0.86 1.85; Zn -2.37 0.19 0.06; In 1.65 1.45 -0.94; O -1.95 -0.56 1.72; Zn -1.15 -2.21 -1.57; O 0.12 -2.41 1.87; O 0.07 2.27 -2.10; Sn -1.29 0.89 -2.80; O 2.88 -1.89 -0.49; O -0.18 3.42 0.67; O -2.71 1.70 -1.39", "formation_energy_eV": {"r²SCAN": -1.28, "HSE06": -1.25, "DD-PBE0": -0.93, "HISS": -0.99, "HSE06, relaxed": -1.21}}, {"site": "O 104 (Sn2Zn)", "its_metals_in_the_perfect_film_(and_how_many_O_each_has)": "Zn at 1.94 Å (4 O), Sn at 1.99 Å (6 O), Sn at 2.13 Å (6 O)", "hydrogen_is": "a hydroxyl", "hydrogen": [{"nearest_O_Å": 1.036, "next_O_Å": 1.43, "between_those_O_Å": 2.45, "nearest_O's_metals": "Zn at 1.93 Å (4 O), Sn at 2.03 Å (6 O), In at 2.61 Å (7 O)", "Bader_charge_e": 0.65}], "H's_wavenumbers_cm⁻¹": [2366, 1208, 1078], "film's_change": {"furthest_move": "Zn by 1.10 Å", "move_over_0.5_Å": "1 Zn, 3 O and 1 Sn", "bonds_broken": "1 In–O, 1 Sn–O and 3 Zn–O", "bonds_made": "1 In–O, 1 Sn–O and 1 Zn–O"}, "atoms_within_3.5_Å_xyz": "H 0.00 0.00 0.00; O -0.95 0.02 0.40; O 1.20 -0.22 -0.75; Zn -2.02 -1.36 -0.45; O -0.04 1.93 -1.66; Sn 2.50 -0.52 0.76; O 1.27 -2.09 1.15; Sn -1.75 0.76 2.12; Sn 1.16 0.67 -2.56; In -2.03 1.80 -1.17; Zn 0.83 -2.88 -0.54; O -2.63 -0.06 -1.84; O -2.16 2.49 0.86; O -0.29 2.06 2.71; O -1.18 -3.09 -0.85; O 2.16 0.26 2.67", "formation_energy_eV": {"r²SCAN": -1.26, "HSE06": -1.19, "DD-PBE0": -0.87, "HISS": -0.92, "HSE06, relaxed": -1.19}}], "lowest_H⁻_at_charge_−1,_from_156_starts": [{"hydrogen_is": "H on metal", "hydrogen": [{"nearest_O_Å": 2.521, "its_metals": "Zn at 1.57 Å (3 O), In at 2.15 Å (5 O)", "Bader_charge_e": -0.43}], "H's_wavenumbers_cm⁻¹": [1736, 888, 474], "film's_change": {"furthest_move": "O by 2.12 Å", "move_over_0.5_Å": "6 O, 1 Zn and 2 Sn", "bonds_broken": "2 In–O, 2 Sn–O and 3 Zn–O", "bonds_made": "3 In–O, 3 Sn–O and 3 Zn–O"}, "atoms_within_3.5_Å_xyz": "H 0.00 0.00 0.00; Zn -0.97 -0.89 -0.85; In -0.10 2.14 0.18; O 1.64 1.49 1.21; O -1.80 1.29 1.22; O 2.09 -1.45 -0.01; In -1.43 -0.50 2.22; O -1.61 1.82 -1.50; O 0.18 -2.08 -1.96; O -2.43 -1.51 0.55; In 2.98 0.45 0.07; O 2.45 0.20 -1.97; O 0.25 -1.58 2.75; O -2.25 -1.11 -2.27", "formation_energy_eV": {"r²SCAN": 0.72, "HSE06": 0.53, "DD-PBE0": 0.19, "HISS": -0.04, "HSE06, relaxed": 0.49}, "notes": ["It came from the search at a single site, whose runs are in that one's record.", "The film doesn't go back once this form is undone, but in r²SCAN stays 0.06 eV over where it began, which could hide a gain of its own."]}, {"hydrogen_is": "H on metal", "hydrogen": [{"nearest_O_Å": 2.41, "its_metals": "Zn at 1.64 Å (3 O), Sn at 1.80 Å (5 O)", "Bader_charge_e": -0.43}], "H's_wavenumbers_cm⁻¹": [1795, 1121, 743], "film's_change": {"furthest_move": "Zn by 1.19 Å", "move_over_0.5_Å": "1 Zn and 2 O", "bonds_broken": "1 In–O and 2 Zn–O", "bonds_made": "2 In–O"}, "atoms_within_3.5_Å_xyz": "H 0.00 0.00 0.00; Zn -1.14 -0.89 0.78; Sn 0.08 0.05 -1.80; O 0.50 -1.98 1.28; O 0.66 2.01 -1.40; O -1.91 1.77 0.21; O 2.12 -0.08 -1.63; O -1.96 0.10 -1.97; O -0.25 -2.11 -1.87; O -1.45 -0.06 2.48; In 2.48 -1.15 1.43; O 0.04 2.69 1.61; Sn -0.48 3.18 -0.33; O 2.96 0.83 1.04; Zn 1.63 1.75 2.24; O -2.78 -1.78 0.42; O 1.35 -0.04 3.05; Sn 0.60 -3.36 -0.17; Zn 2.70 1.74 -1.34; Sn -1.83 1.91 2.28", "formation_energy_eV": {"r²SCAN": 1.08, "HSE06": 0.99, "DD-PBE0": 0.66, "HISS": 0.55, "HSE06, relaxed": 0.95}}, {"hydrogen_is": "H on metal", "hydrogen": [{"nearest_O_Å": 2.359, "its_metals": "Sn at 1.76 Å (5 O), In at 2.43 Å (5 O)", "Bader_charge_e": -0.39}], "H's_wavenumbers_cm⁻¹": [1685, 850, 625], "film's_change": {"furthest_move": "Zn by 1.05 Å", "move_over_0.5_Å": "1 Zn, 1 O and 1 Sn", "bonds_broken": "1 Sn–O and 2 Zn–O", "bonds_made": "2 In–O and 2 Zn–O"}, "atoms_within_3.5_Å_xyz": "H 0.00 0.00 0.00; Sn 0.20 -1.74 -0.02; O -0.72 2.14 -0.68; O 2.20 -0.70 -0.71; In 1.74 1.43 -0.92; O -1.69 0.25 2.02; O -1.87 -1.95 0.00; O 0.87 -1.72 1.93; O -1.24 0.05 -2.50; Sn -2.05 1.92 0.82; O -0.20 -2.42 -1.94; O 0.94 1.43 -2.88; O -3.35 0.59 -0.07; In -0.20 -0.63 3.34", "formation_energy_eV": {"r²SCAN": 1.27, "HSE06": 1.09, "DD-PBE0": 0.75, "HISS": 0.6, "HSE06, relaxed": 1.02}}], "level_(+1/−1)_with_H⁻_alone_at_−1,_from_the_conduction_edge_eV": {"r²SCAN": 1.03, "HSE06": 0.9, "DD-PBE0": 0.57, "HISS": 0.48, "HSE06, relaxed": 0.86}, "methods_agree_on_its_sign": true, "lowest_hydroxyls_beside_two_trapped_electrons_at_charge_−1,_from_409_starts": [{"hydrogen_is": "a hydroxyl", "hydrogen": [{"nearest_O_Å": 0.982, "next_O_Å": 1.91, "between_those_O_Å": 2.87, "nearest_O's_metals": "Zn at 1.99 Å (5 O), In at 2.25 Å (5 O), In at 2.38 Å (6 O)", "Bader_charge_e": 0.6}], "trapped_electrons": {"of_the_highest_filled_level": "Sn with 3 O has 31% (and gains 1.03 e)"}, "H's_wavenumbers_cm⁻¹": [3397, 1052, 811], "film's_change": {"furthest_move": "Zn by 1.50 Å", "move_over_0.5_Å": "2 Zn and 4 O", "bonds_broken": "1 In–O, 2 Sn–O and 4 Zn–O", "bonds_made": "1 Sn–O and 3 Zn–O"}, "atoms_within_3.5_Å_xyz": "H 0.00 0.00 0.00; O 0.09 0.22 0.95; O 0.02 -0.88 -1.69; Zn -1.35 -0.88 1.78; In 1.67 -1.43 1.62; O -1.59 1.62 -1.52; O -0.16 -2.64 0.73; O -2.55 -1.10 0.20; In -2.05 -0.48 -1.86; In 1.04 2.16 1.60; Sn 1.75 0.08 -2.34; O 2.40 -1.76 -0.32; In 0.77 -2.80 -1.13; Zn -0.18 2.88 -1.35; O 2.48 0.60 2.08; O -0.23 3.43 0.52", "formation_energy_eV": {"r²SCAN": -0.09, "HSE06": -0.46, "DD-PBE0": -0.79, "HISS": -0.97, "HSE06, relaxed": -0.5}, "notes": ["Here, in r²SCAN, the highest filled level lies over the conduction edge or within 0.3 eV of it, so in a larger cell the band may take its electrons.", "The film doesn't go back once this form is undone, but in r²SCAN stays 0.59 eV over where it began, which could hide a gain of its own."]}], "that_level_with_the_lower_of_H⁻_and_a_hydroxyl_beside_two_trapped_electrons_eV": {"r²SCAN": 0.62, "HSE06": 0.41, "DD-PBE0": 0.08, "HISS": 0.01, "HSE06, relaxed": 0.37}, "methods_agree_on_that_one's_sign": true, "note_on_it": "In r²SCAN it rests on a shallow trap, whose electrons the band may take in a larger cell.", "notes": ["The defect was undone at 38 minima of charge +1, and the film gained under 0.05 eV at each."], "run_times": ["rough r²SCAN relaxations of a search, in our DFT code, 181 runs (150 to 151 atoms): 71 to 2,301 s each on 4 vCPUs (AMD EPYC, Intel Xeon).", "r²SCAN single points at the search's sites, with the search for lower states, in our DFT code, 5 runs (151 atoms): 10 to 125 s each on one H100.", "r²SCAN relaxation and single point, in our DFT code, 13 runs (150 to 151 atoms): 128 to 586 s each on 8 vCPUs (AMD EPYC, Intel Xeon).", "single points in HSE06, DD-PBE0, HISS, with the search for lower states, in our DFT code, 22 runs (150 to 151 atoms): 36 to 71 s each on one H100.", "HSE06 relaxation and single point, in our DFT code, 12 runs (150 to 151 atoms): 20 to 32 s each on one H100.", "single points in r²SCAN, HSE06, DD-PBE0, HISS, with the search for lower states, in our DFT code (150 atoms): 4,031 s on 32 vCPUs (Intel Xeon).", "single points in HSE06, with the search for lower states, in our DFT code (150 atoms): 1,138 s on 32 vCPUs (Intel Xeon).", "the whole cell's rough r²SCAN force constants, by finite differences, in our DFT code, 18 runs (151 atoms): 102 to 149 s each on one H100.", "r²SCAN saddle search and single point, in our DFT code, 10 runs (151 atoms): 161 to 633 s each on 8 vCPUs (AMD EPYC, Intel Xeon).", "HSE06 saddle search and single point, in our DFT code, 9 runs (151 atoms): 25 to 37 s each on one H100.", "the molecule H₂ in each method, in our DFT code (2 atoms): 73 s on one H200.", "r²SCAN force constants by finite differences, in our DFT code, 11 runs (151 atoms): 301 to 705 s each on 8 vCPUs (AMD EPYC, Intel Xeon)."]}